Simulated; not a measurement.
{"formula": "Sr3Bi2V3O14", "space_group": "P-1", "property": "plasma frequency and Fermi velocity", "method": {"name": "r²SCAN", "program": "The DFT code and BoltzTraP2 26.3.1", "known_error": "In our tests on 28 metals, its plasma frequencies missed the measured ones by 13% in the median and were mostly too high, most of all in the magnets Fe and FeSn, at 1.7 and 2.6 times the measured."}, "notes": ["BoltzTraP2 interpolated the bands from 464 irreducible k-points. The sums over the Fermi surface are at 300 K, without spin–orbit coupling. The plasma frequency is Drude's, unscreened. All electrons are taken to have one mean free path λ, which isn't calculated. Correlations that make electrons heavier are left out."], "caution": "Some of these results are doubtful; see the notes after them.", "values": {"plasma_frequency_eV": 0.94, "rms_fermi_velocity_1e5_m_per_s": 1.56, "resistivity_times_mean_free_path_1e-16_ohm_m2": 88.4, "lowest_plasma_frequency_eV": 0.13, "highest_plasma_frequency_eV": 1.62, "resistivity_times_mean_free_path_along_best_axis_1e-16_ohm_m2": 30.2, "resistivity_times_mean_free_path_along_worst_axis_1e-16_ohm_m2": null}, "structure": {"cell": {"a": 7.039, "b": 7.122, "c": 13.819, "alpha": 96.7, "beta": 97.23, "gamma": 108.57}, "sites": [["Sr", "2i", 0.2483, 0.2082, 0.4566], ["Sr", "2i", 0.26, 0.6586, 0.6821], ["Sr", "2i", 0.2547, 0.0888, 0.9412], ["Bi", "2i", 0.2467, 0.9055, 0.2005], ["Bi", "2i", 0.2449, 0.379, 0.1828], ["V", "2i", 0.1987, 0.6616, 0.4177], ["V", "2i", 0.2624, 0.6136, 0.9422], ["V", "2i", 0.2611, 0.1516, 0.7058], ["O", "2i", 0.0258, 0.3422, 0.5536], ["O", "2i", 0.0883, 0.1897, 0.7778], ["O", "2i", 0.1298, 0.0782, 0.1033], ["O", "2i", 0.1546, 0.4016, 0.9876], ["O", "2i", 0.1092, 0.6737, 0.8514], ["O", "2i", 0.1335, 0.4396, 0.3343], ["O", "2i", 0.147, -0.0106, 0.6003], ["O", "2i", 0.2942, 0.8724, 0.364], ["O", "2i", 0.349, 0.818, 0.0361], ["O", "2i", 0.3517, 0.2017, 0.2781], ["O", "2i", 0.3685, 0.6561, 0.5156], ["O", "2i", 0.3993, 0.0357, 0.7771], ["O", "2i", 0.416, 0.3726, 0.6842], ["O", "2i", 0.4727, 0.6069, 0.8944]], "relaxed_in": "r²SCAN", "starting_structure": "a calculated one from the Materials Project"}, "ground_state": {"method": "r²SCAN", "program": "dft", "energy_above_hull_meV_per_atom": 50, "magnetic_order": "none"}, "notes_on_the_results": {"notes": ["The plasma frequency is 1.62 eV along b, 0.21 at 14° from the normal to the bc plane and 0.13 at 4° from the normal to the ab plane, with a root mean square of 0.94. On their own k-mesh, these sums have 0.20 states per eV and atom at the Fermi level.", "The resistivity times λ is 30.2 × 10⁻¹⁶ Ω m² along b, 1600 at 14° from the normal to the bc plane and 4400 at 4° from the normal to the ab plane, with a harmonic mean of 88.4. A product of over 999 isn't given as a value, since it is only rough, and the k-mesh's noise can make it far too low.", "A plasma frequency under 0.2 eV may be mostly the k-mesh's noise.", "Its free electrons move almost only along one direction. Such a metal often opens a gap by a Peierls distortion, which needs a larger cell or less symmetry than the relaxation allows.", "The remaining notes are on the crystal's structure and ground state.", "The crystal's relaxation moved far from the starting structure.", "The ground state's Fermi level lies about 0.2 eV below a gap of about 2.9 eV, with 2 holes between them for every 44 atoms. A functional without exact exchange, or a high symmetry, can spread out a carrier that the real crystal traps."]}, "run_times": {"this_property": ["r²SCAN single point with band energies, 5 runs (44 atoms, 84 k-points): from 2.6 min (bands at 74 k-points) to 5.6 min (bands at 320 k-points) on 16 vCPUs (Intel Xeon), summing to 18 min.", "BoltzTraP2, band interpolation and Boltzmann transport, 3 runs (44 atoms, 2 bands): from 2 s (74 irreducible k-points) to 2 s (464 irreducible k-points) on 4 vCPUs (Intel Xeon), summing to 6 s.", "Together these used 4.9 vCPU-hours."]}}